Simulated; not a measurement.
{"formula": "YSi2", "space_group": "P6/mmm", "property": "relaxed structure and ground state", "method": {"name": "PBE+D3", "program": "dft", "in_general": "The crystal is relaxed with density functional theory in a plane-wave PAW code, using PBE+D3, with spin. That is PBE, a GGA functional, with the D3(BJ) correction for dispersion forces. DFT starts from a learned potential's guess (PET-MAD or PET-OMat) where that lies near the starting structure, and from the starting structure too where the guess goes far. A few collinear magnetic orders are tried wherever a moment survives, and the relaxation keeps the starting symmetry unless such an order lowers it. All this is at 0 K, for perfectly ordered crystals, without zero-point energy, spin–orbit coupling or a Hubbard U.", "caveats": ["The real crystal lacks some of its Si. This is the ideal structure, with none missing."]}, "structure": {"cell": {"a": 4.054, "c": 3.886}, "sites": [["Y", "1a", 0, 0, 0], ["Si", "2d", "1/3", "2/3", 0.5]], "relaxed_in": "PBE+D3", "starting_structure": "a calculated one from the Materials Project", "before_relaxation": {"space_group": "P6/mmm", "cell": {"a": 4.075, "c": 3.99}, "sites": [["Y", "1a", 0, 0, 0], ["Si", "2d", "1/3", "2/3", 0.5]]}}, "values": {"volume_Å3_per_atom": 18.44, "density_g_per_cm3": 4.36, "formation_energy_eV_per_atom": -0.622, "band_gap_eV": 0.0, "magnetic_order": "none"}, "notes_on_the_results": {"notes": ["Relaxed YSi₂: space group P6/mmm, 3 atoms in the primitive cell, 18.44 Å³ per atom, 4.36 g/cm³", "Neighbours: Y has 12 Si at 3.04 Å. Si has 3 Si at 2.34 Å and 6 Y at 3.04 Å. The shortest Y–Y distance is 3.89 Å.", "Formation energy: −0.622 eV per atom, from hcp Y (space group P6_3/mmc) and Si (space group Fd-3m).", "Magnetism: no moments. No lower state came from starting with parallel or opposed spins.", "Band gap (PBE+D3): none, so it is a metal. The density of states at the Fermi level, averaged over about 0.1 eV, is 0.66 per eV per atom."]}, "run_times": {"this_calculation": ["PBE+D3 single point, 11 runs: from 2 s (3 atoms, 810 k-points, light settings) to 4 s (6 atoms, 450 k-points, spin-polarised, light settings) on 4 vCPUs (AMD EPYC), summing to 33 s.", "PBE+D3 relaxation, 2 runs (3 atoms): 4 s (810 k-points, 6 steps) and 6 s (4,352 k-points, 5 steps) on 4 vCPUs (AMD EPYC).", "PBE+D3 single point with band energies (3 atoms, 10×10×10 k-mesh, bands at 288 k-points): 5 s on 4 vCPUs (AMD EPYC).", "s-dftd3, D3 dispersion energies at several volumes (3 atoms): 1 s on 4 vCPUs (Intel Xeon).", "Together these used 3.3 vCPU-minutes."]}}